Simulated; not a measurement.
{"formula": "Ti4GeSi7", "space_group": "P-1", "property": "surface energy and work function", "of": {"face": "(0 1 0)", "termination": "GeSi3, with 4 Ti at 0.61 Å beneath it as cut"}, "method": {"name": "r²SCAN on a slab", "program": "dft", "known_error": "In our r²SCAN tests, work functions were 0.2 eV too low on average and up to 0.7 (37 faces of 16 crystals), and five elements' mean surface energies within 21% of measurement; compounds' are untested."}, "notes": ["The surface stress is rough: in our test on one face of a metal, it went from 0.8 to 1.9 N/m with the mesh and the thickness.", "The cut breaks 23.7 Ti–Si (2.81 to 2.88 Å), 15.8 Ti–Ti (3.35 to 3.40 Å), 7.9 Ge–Si (2.44 Å), 7.9 Si–Si (2.39 Å) and 7.9 Ti–Ge (2.86 Å) bonds per nm², for the two new faces together.", "The slab is bare and stoichiometric. A learned potential (PET-OMat) chose its cut and starting positions, from which r²SCAN relaxed it. A reconstruction may have been missed, and no other thickness was tried."], "structure": {"cell": {"a": 7.152, "b": 7.91, "c": 7.931, "alpha": 89.77, "beta": 63.2, "gamma": 63.12}, "sites": [["Ti", "2i", 0.0044, 0.2903, 0.4467], ["Ti", "2i", 0.2472, 0.7085, 0.0511], ["Ti", "2i", 0.2579, 0.29, 0.9482], ["Ti", "2i", 0.4922, 0.7085, 0.553], ["Ge", "2i", 0.0746, 0.3806, 0.7202], ["Si", "2i", 0.062, 0.9993, 0.6249], ["Si", "2i", 0.175, 0.6223, 0.7817], ["Si", "2i", 0.1875, -0.0003, 0.8752], ["Si", "2i", 0.3129, 0.9994, 0.1247], ["Si", "2i", 0.3279, 0.3776, 0.2205], ["Si", "2i", 0.4295, 0.6127, 0.2782], ["Si", "2i", 0.4366, 0.0002, 0.3748]], "relaxed_in": "r²SCAN", "starting_structure": "an ordered model of a disordered alloy, made by putting other elements into a structure from the Materials Project or the Crystallography Open Database and relaxing it with the learned potential PET-OMat", "slab": {"atoms": 48, "thickness_A": 13.7, "surface_cell": {"a": 7.15, "b": 7.93, "gamma": 63.2}}}, "values": {"surface_energy_J_per_m2": 1.61, "work_function_eV": 4.18, "tensile_surface_stress_averaged_over_directions_N_per_m": 2.0, "outer_atoms_move_out_from_slab_middle_A": {"Si": -0.17, "Ge": 0.03}}, "ground_state": {"method": "r²SCAN", "program": "dft", "energy_above_hull_meV_per_atom": 21, "magnetic_order": "none"}, "run_times": {"this_property": ["The learned potential PET-OMat, first guess at the structure, which DFT may not use (24 atoms): 11 s on 4 vCPUs (AMD EPYC).", "The learned potential PET-OMat, screening and relaxations of candidate slabs, 4 runs: from 84 s (at most 200 atoms, 5 faces) to 4.2 min (at most 112 atoms, 13 faces) on 16 vCPUs (AMD EPYC), summing to 9.3 min.", "r²SCAN relaxation in a fixed cell, 4 runs (48 atoms, cell with vacuum): from 35 s (30 k-points, 4 steps) to 49 s (30 k-points, 6 steps) on 16 vCPUs (AMD EPYC), summing to 2.7 min.", "r²SCAN single point, 7 runs: from 36 s (48 atoms, 49 k-points, cell with vacuum) to 72 s (48 atoms, 56 k-points, cell with vacuum) on 16 vCPUs (AMD EPYC), summing to 5.9 min.", "Together these used 4.8 vCPU-hours.", "These runs were for 4 cuts of its faces together."]}}